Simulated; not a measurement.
{"formula": "Ta4Nb3Co6", "space_group": "R-3m", "property": "altermagnetism and spin splitting", "method": {"name": "r²SCAN", "program": "dft", "known_error": "Its classing of a given order agreed with a second analysis for all 137 antiferromagnets in our tests, so it is as sure as the calculated order and structure."}, "notes": ["The values leave out spin–orbit coupling.", "The remaining notes are on the crystal's structure and ground state.", "r²SCAN puts the magnetic metals Cr, Fe and Co too low in energy beside many of their compounds, so one that has been made can seem unstable, most of all where that element is among its competing phases.", "r²SCAN can give a metal moments that are too large, or that the real one lacks, and can choose the wrong order."], "caution": "Some of these results are doubtful; see the notes after them.", "structure": {"cell": {"a": 4.941, "c": 26.319}, "sites": [["Ta", "6c", 0, 0, 0.1656], ["Ta", "6c", 0, 0, 0.4498], ["Nb", "3a", 0, 0, 0], ["Nb", "6c", 0, 0, 0.3453], ["Co", "18h", 0.1629, 0.8371, 0.7459]], "relaxed_in": "r²SCAN", "starting_structure": "a calculated one from the Open Quantum Materials Database"}, "values": {"is_altermagnet": false, "largest_spin_moment_within_a_sphere_μB": 1.05, "best_other_order_less_best_altermagnet_meV_per_magnetic_atom": -0.1}, "ground_state": {"method": "r²SCAN", "program": "dft", "energy_above_hull_meV_per_atom": 45, "magnetic_order": "antiferromagnetic"}, "notes_on_the_results": {"notes": ["In the calculated order, spins are opposed in 2/3 of the Co–Co pairs at 2.42 Å and in 2/3 at 2.53 Å. The real crystal's pattern can be another.", "It isn't an altermagnet, since an inversion takes one spin's atoms to the other's, which makes the two spins' bands the same at every k-point. Of the orders that were searched, the best altermagnet lies within 4 meV per Co of it, which is too close to rank. That compares the best order of each sort on the structure and k-points of the search's rougher runs, and so leaves out what each gains by relaxing.", "The remaining notes are on the crystal's structure and ground state.", "In its magnetic order, a distortion strains the crystal by up to 1.4% and shifts atoms by up to 0.01 Å, which is averaged out in the structure that is given."]}}